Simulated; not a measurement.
{"formula": "SiC", "crystal": "3C-SiC", "space_group": "F-43m", "property": "how much a point defect lowers the lattice thermal conductivity", "of": {"defect": "Er on C's site", "site": "4c (0.25, 0.25, 0.25)", "charge": 2, "unpaired_electrons": 1, "masses_amu": {"Er": 167.3, "C": 12.0}, "1e20_per_cm3_as_percent_of_the_atoms": 0.1}, "method": {"programs": "VASP 6.6.1, with our own scripts for the relaxations and force constants", "steps": ["The defect's spin and starting structure were taken from a separate search of ours in VASP, among several structures. By that search's energies in r²SCAN, set against HSE06's band edges, this is its stable charge for Fermi levels from 1.09 to 1.77 eV above the valence-band top, in a gap of 2.23 eV.", "The aim was to relax it in r²SCAN in supercells of 64 and 216 sites, and in HSE06 and PBEsol in 64, in a uniform background charge, and to take its force constants from moving the nearby atoms by ±0.02 Å, for its scattering of phonons. The runs have a cutoff of 420 eV and one k-point, away from Γ, but for r²SCAN's relaxation in the small supercell, which has 4 symmetric ones."], "sites_in_the_supercells": {"small": 64, "large": 216}}, "no_result": "Its force constants in r²SCAN, in the small supercell, leave one distortion unstable, but relaxing along that gained under 1 meV. So either its well is too flat for these force constants to resolve, or the single k-point has softened it, and no harmonic scattering rates can be given.", "structure": {"host": {"cell_in_Å": {"r²SCAN": {"a": 4.354}, "HSE06": {"a": 4.344}, "PBEsol": {"a": 4.358}}, "sites_in_r²SCAN": [["Si", "4a", 0.0, 0.0, 0.0], ["C", "4c", 0.25, 0.25, 0.25]], "starting_structure": "a measured one from the Crystallography Open Database"}}, "notes": ["VASP prints its BRMIX warning once in a charged cell's first, rough run, since that starts from neutral atoms' density. That one is harmless."], "run_times": ["r²SCAN relaxation in VASP, 2 runs (64 atoms): 580 to 958 s each on 32 vCPUs (AMD EPYC).", "r²SCAN relaxation in VASP, 2 runs (64 atoms): 69 to 105 s each on 16 vCPUs (AMD EPYC).", "r²SCAN force constants in VASP, 2 runs (64 atoms): 1,751 to 2,599 s each on 16 vCPUs (AMD EPYC).", "the change in the force constants, and the supercell's stability: 1 s on 4 vCPUs (Intel Xeon)."]}